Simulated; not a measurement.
{"formula": "Rb2Zn3BeF12", "space_group": "R-3m", "property": "relaxed structure and formation energy", "method": {"name": "r²SCAN", "program": "dft", "known_error": "On oxides and halides in our tests, it missed measured formation enthalpies by 0.07 eV per atom and volumes by 1% on average. Its competing phases and elements may have used any of our builds. Put on one zero, their energies agreed within 0.13 meV per atom in nine of ten, but about one magnetic run in fifty ended in another state."}, "notes": ["A learned potential took the relaxation's first steps, and DFT finished it. No distortion of lower symmetry was looked for, except any that an order of spins or orbitals brings, so the crystal may be unstable against one.", "The hull is built from a list of measured and predicted phases of these elements, in the same method. Most of those were relaxed by a learned potential and then loosely by DFT, which in a few left the potential's cell as it was.", "The states at the Fermi level are averaged over about 0.1 eV.", "A label such as F1 counts that element's sites, in the structure's order.", "The formation energy is relative to bcc Rb, hcp Zn, hcp Be and F₂ molecules.", "Our list of phases has no other structure of this formula, so none was compared.", "Without a U, r²SCAN can turn an insulating oxide or halide with moments into a metal.", "r²SCAN can give a metal moments that are too large, or that the real one lacks, and can choose the wrong order."], "values": {"formation_energy_eV_per_atom": -2.548, "energy_above_hull_meV_per_atom": 59, "cohesive_energy_eV_per_atom": 3.67, "band_gap_eV": 0.0, "states_at_fermi_level_per_eV_per_atom": 0.26, "unenhanced_sommerfeld_coefficient_mJ_per_K2_per_mol_of_atoms": 0.62, "density_g_per_cm3": 4.09, "volume_Å3_per_atom": 13.62, "magnetic_order": "ferromagnetic", "kind_of_order_is_decided_in_this_method": true, "net_moment_μB_per_formula_unit": 2.0, "dimensions_of_bonding": 3, "is_polar": false, "nearest_neighbours_Å": {"Be–F": 1.74, "Zn–F": 1.91, "Rb–F": 3.02}, "neighbours": {"Rb": "9 F (3 at 3.02, 3 at 3.05 and 3 at 3.19 Å) [9 more F at 3.65 to 3.75 Å]", "Zn": "6 F (2 at 1.91 and 4 at 1.96 Å) [ZnF₆ octahedron, angles 86 to 94°]", "Be": "6 F at 1.74 Å [BeF₆ octahedron, angles 87 to 93°]", "F1": "1 Be at 1.74 Å, 1 Zn at 1.91 Å and 1 Rb at 3.05 Å", "F2": "2 Zn at 1.96 Å (131° apart) and 2 Rb at 3.02 and 3.19 Å"}, "shortest_distances_of_other_pairs_Å": {"Zn–Be": 3.45, "Zn–Zn": 3.58, "Rb–Zn": 3.88}, "lowest_mixture_of_other_formulas": [{"formula": "RbZn2F6", "space_group": "Pnma", "share_of_atoms": 0.625, "formation_energy_eV_per_atom": -2.456, "structure_is_by_analogy": true}, {"formula": "Rb2Zn2Be3F12", "space_group": "P2_13", "share_of_atoms": 0.264, "formation_energy_eV_per_atom": -3.164, "structure_is_from": "the Materials Project"}, {"formula": "RbBeF3", "space_group": "Pnma", "share_of_atoms": 0.069, "formation_energy_eV_per_atom": -3.378, "structure_is_by_analogy": true}, {"formula": "F2", "space_group": "C2/c", "share_of_atoms": 0.042, "formation_energy_eV_per_atom": -0.048, "structure_is_from": "the Materials Project"}], "energy_above_that_mixture_meV_per_atom": 59}, "structure": {"cell": {"a": 7.159, "c": 16.577}, "sites": [["Rb", "6c", 0, 0, 0.365], ["Zn", "9d", 0.5, 0, 0.5], ["Be", "3a", 0, 0, 0], ["F", "18h", 0.1178, 0.8822, 0.9429], ["F", "18h", 0.1312, 0.8688, 0.1997]], "relaxed_in": "r²SCAN", "before_relaxation": {"source": "a calculated one from the Alexandria database", "space_group": "R-3m", "cell": {"a": 7.29, "c": 16.915}, "sites": [["Rb", "6c", 0, 0, 0.3656], ["Zn", "9d", 0.5, 0, 0.5], ["Be", "3a", 0, 0, 0], ["F", "18h", 0.1173, 0.8827, 0.9437], ["F", "18h", 0.132, 0.868, 0.2006]]}}, "notes_on_the_results": {"notes": ["Through its 6 F, Zn shares corners with 4 Zn (Zn–F–Zn 131°) and 2 Be. Through its 6 F, Be shares corners with 6 Zn. That count leaves out Rb.", "Its Fermi level lies about 0.4 eV below a gap of about 6.0 eV, with 2 holes between them for every 18 atoms."]}, "run_times": {"relaxation_and_ground_state": ["The learned potential PET-MAD, first guess at the structure, which DFT may not use (18 atoms): 18 s on 4 vCPUs (AMD EPYC).", "r²SCAN single point, 5 runs (18 atoms): from 6 s (80 k-points, light settings) to 24 s (96 k-points, spin-polarised, light settings) on 4 vCPUs (Intel Xeon), summing to 79 s.", "r²SCAN single point, 8 runs (spin-polarised): from 8 s (18 atoms, 80 k-points, light settings) to 89 s (36 atoms, 40 k-points, light settings) on 16 vCPUs (Intel Xeon), summing to 3.9 min.", "r²SCAN relaxation, 2 runs (spin-polarised): 19 s (18 atoms, 196 k-points, 5 steps) and 87 s (36 atoms, 242 k-points, 4 steps) on 16 vCPUs (Intel Xeon).", "r²SCAN single point with band energies, 2 runs (18 atoms, 484 k-points, spin-polarised): 20 s (bands at 111 k-points) and 21 s (bands at 9 k-points) on 16 vCPUs (Intel Xeon).", "Together these used 1.8 vCPU-hours."]}}